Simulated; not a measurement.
{"formula": "Ca2AlTaO6", "space_group": "P2_1/c", "property": "Bader charges", "method": {"name": "r²SCAN, with Bader's analysis of the density", "program": "our DFT code", "known_error": "In our tests on over 100 crystals, our DFT code's and VASP's mean charges of an element differed by 0.01 e in the median, and by about 0.3 e at most, in perchlorates, where our DFT code's match a calculation with all the electrons."}, "notes": ["A Bader charge is not an oxidation state: in a salt it's usually smaller, and in an alloy it also counts how the atoms share the space.", "Our own script averages the atoms' charges, and gives any maximum of the density on a bond between two like atoms of a non-metal or metalloid to those atoms.", "The values leave out spin–orbit coupling.", "The remaining notes are on the crystal's structure and ground state.", "In a wide-gap oxide of Ti, V, Nb, Ta, Mo or W, the gap in r²SCAN is typically 0 to 15% below the measured edge of absorption, by our tests."], "structure": {"cell": {"a": 5.362, "b": 5.424, "c": 9.298, "beta": 125.08}, "sites": [["Ca", "4e", 0.2416, 0.0359, 0.749], ["Al", "2a", 0, 0, 0], ["Ta", "2d", 0.5, 0, 0.5], ["O", "4e", 0.1707, 0.2174, 0.4628], ["O", "4e", 0.2449, 0.7091, 0.4622], ["O", "4e", 0.317, 0.0162, 0.2451]], "relaxed_in": "r²SCAN", "starting_structure": "a calculated one from the Open Quantum Materials Database"}, "values": {"mean_charges_e": {"Ca": 1.6, "Al": 2.6, "Ta": 2.98, "O": -1.46}, "mean_basin_volumes_Å3": {"Ca": 11.2, "Al": 3.2, "Ta": 8.7, "O": 12.7}}, "ground_state": {"method": "r²SCAN", "program": "our DFT code", "energy_above_hull_meV_per_atom": 0, "magnetic_order": "none"}, "run_times": {"this_property": ["Our DFT code, r²SCAN single point with Bader charges (20 atoms, 200 k-points): 6 s on 16 vCPUs (AMD EPYC)."]}}